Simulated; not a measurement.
{"formula": "RhSeBr", "space_group": "C2/m", "property": "effective masses", "method": {"name": "r²SCAN+rVV10 without spin–orbit coupling or phonons, as the bare bands' conductivity masses, averaged over each edge's carriers at 300 K", "program": "The DFT code and BoltzTraP2 26.3.1", "known_error": "We have no test on the edges of a gap that may lie between d levels, whose masses depend strongly on the functional."}, "notes": ["The layers lie in the bc plane.", "A carrier's mass is the harmonic mean over directions.", "The distance to the next band is the least at one k-point, among the states within 0.1 eV of the edge.", "Coordinates of k are in the reciprocal axes of the conventional cell."], "caution": "Some of these results are doubtful; see the notes after them.", "values": {"electron_mass_mₑ": 0.5, "electron_masses_by_direction_mₑ": {"at 5° from c": 0.27, "along b": 0.68, "at 5° from the normal to the bc plane": 1.2}, "electron_mass_within_layers_mₑ": 0.38, "electron_density_of_states_mass_mₑ": 0.78, "effective_density_of_conduction_states_at_300_K_per_cm3": 1.7e+19, "conduction_bottom_at": "zone-boundary point k = (1, 0, −0.5)", "distance_to_the_next_conduction_band_eV": 0.4, "hole_mass_mₑ": 1.4, "hole_masses_by_direction_mₑ": {"at 2° from [10−1]": 0.83, "along b": 1.7, "at 22° from the normal to the ab plane": 2.3}, "hole_mass_within_layers_mₑ": 1.4, "hole_density_of_states_mass_mₑ": 2.4, "effective_density_of_valence_states_at_300_K_per_cm3": 9.3e+19, "valence_top_at": "near k = (1.02, 0, −0.39)", "distance_to_the_next_valence_band_eV": 0.2}, "structure": {"cell": {"a": 13.191, "b": 3.562, "c": 6.516, "beta": 118.03}, "sites": [["Rh", "4i", 0.2484, 0, 0.2381], ["Se", "4i", 0.3576, 0, 0.0264], ["Br", "4i", 0.1234, 0, 0.4516]], "relaxed_in": "r²SCAN+rVV10", "starting_structure": "a calculated one, made by putting other elements into a structure from the Materials Project or the Crystallography Open Database and relaxing it with the learned potential PET-OMat"}, "ground_state": {"method": "r²SCAN+rVV10", "program": "dft", "energy_above_hull_meV_per_atom": 0, "magnetic_order": "none"}, "notes_on_the_results": {"notes": ["The gap of these bands, 0.89 eV, is well under HSE06's with spin–orbit coupling, 1.72, but HSE06 can overstate the gaps of such compounds, so either may be the nearer.", "The remaining notes are on the crystal's structure and ground state.", "In our tests on compounds of Rh, Ir, Pd, Pt or Au with oxygen or a halogen, so narrow a gap in r²SCAN+rVV10 was typically 45 to 65% narrower than HSE06's, which may itself be too wide."]}, "run_times": {"this_property": ["r²SCAN+rVV10 single point with band energies, 2 runs (6 atoms, 200 k-points): 9 s (bands at 1 k-point) and 13 s (bands at 112 k-points) on 4 vCPUs (AMD EPYC).", "r²SCAN+rVV10 single point with band energies, 4 runs (6 atoms, 200 k-points): from 6 s (bands at 287 k-points) to 9 s (bands at 320 k-points) on 16 vCPUs, summing to 31 s.", "BoltzTraP2, band interpolation and Boltzmann transport (6 atoms, 4 bands, 625 irreducible k-points): 7 s on 4 vCPUs (Intel Xeon).", "Together these used 10 vCPU-minutes."]}}